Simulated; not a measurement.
{"formula": "Na2MnF5", "space_group": "P2_1/c", "property": "effective masses", "method": {"name": "r²SCAN+U without spin–orbit coupling or phonons, as the bare bands' conductivity masses, averaged over each edge's carriers at 300 K", "program": "The DFT code and BoltzTraP2 26.3.1"}, "notes": ["A carrier's mass is the harmonic mean over directions.", "The distance to the next band is the least at one k-point, among the states within 0.1 eV of the edge.", "The moments are held in their order, which a real crystal may have lost at 300 K. Another order, even of nearly the same energy, can halve or double a heavy mass.", "Values are capped at 50 mₑ. A heavier mass is only rough, and the interpolation's noise can make it far too light.", "These masses can depend strongly on the U, and with the same U two codes differed by a quarter in one of our tests. Real carriers in such a crystal may hop as small polarons, which are left out.", "Coordinates of k are in the reciprocal axes of the conventional cell.", "The remaining notes are on the crystal's structure and ground state.", "In our tests on five chlorides and bromides, the gap in r²SCAN with a U was up to 1.5 eV too narrow. We have tested no fluoride, whose gap may be several eV too narrow.", "r²SCAN+U can choose the wrong magnetic order, or give one to a crystal that really has none."], "caution": "Some of these results are doubtful; see the notes after them.", "values": {"electron_mass_mₑ": 50, "electron_masses_by_direction_mₑ": {"along b": 17, "at 3° from a": "over 50", "at 3° from the normal to the ab plane": "over 50"}, "electron_density_of_states_mass_mₑ": 17, "effective_density_of_conduction_states_at_300_K_per_cm3": 1.8e+21, "conduction_bottom_at": "zone-boundary point k = (0, 0.5, 0.5)", "distance_to_the_next_conduction_band_of_its_spin_eV": 0.12, "hole_mass_mₑ": 16, "hole_masses_by_direction_mₑ": {"along a": 5.5, "along b": "over 50", "normal to the ab plane": "over 50"}, "hole_density_of_states_mass_mₑ": 14, "effective_density_of_valence_states_at_300_K_per_cm3": 1.3e+21, "valence_top_at": "zone-boundary point k = (0.5, 0.5, 0)", "distance_to_the_next_valence_band_of_its_spin_eV": 0.02}, "structure": {"cell": {"a": 7.704, "b": 5.21, "c": 10.801, "beta": 108.87}, "sites": [["Na", "4e", 0.1503, 0.0145, 0.3698], ["Na", "4e", 0.3443, 0.5637, 0.182], ["Mn", "2a", 0, 0, 0], ["Mn", "2b", 0.5, 0, 0], ["F", "4e", 0.0504, 0.6501, 0.6675], ["F", "4e", 0.11, 0.1973, 0.5728], ["F", "4e", 0.2503, 0.6709, 0.5027], ["F", "4e", 0.3787, 0.2147, 0.8615], ["F", "4e", 0.4957, 0.749, 0.8767]], "relaxed_in": "r²SCAN+U (U = 1.7 eV on Mn)", "starting_structure": "a calculated one from the Materials Project"}, "ground_state": {"method": "r²SCAN+U", "program": "dft", "energy_above_hull_meV_per_atom": 0, "magnetic_order": "antiferromagnetic"}, "notes_on_the_results": {"notes": ["The conduction band comes within 0.02 eV of its bottom at the zone-boundary point k = (0.5, 0.5, 0) too.", "Electrons, whose edge lies at the zone-boundary point k = (0, 0.5, 0.5): 16.7 mₑ along b, 2800 at 3° from a and 9900 at 3° from the normal to the ab plane, with a harmonic mean of 49.8. Their band comes within 0.02 eV of that edge at the zone-boundary point k = (0.5, 0.5, 0), where the gap counts as direct. Their density-of-states mass, with all bands and valleys, is 17.5 mₑ. At the edge's own wavevector, the next band of its spin lies 0.12 eV higher. Among the states within 0.1 eV of the edge, that vertical distance is no smaller.", "Holes, whose edge lies at the zone-boundary point k = (0.5, 0.5, 0): 5.53 mₑ along a, 95 along b and 2600 normal to the ab plane, with a harmonic mean of 15.7. Their density-of-states mass, with all bands and valleys, is 13.8 mₑ. At the edge's own wavevector, the next band of its spin lies 0.07 eV lower. Among the states within 0.1 eV of the edge, that vertical distance falls to about 0.02 eV.", "The gap of these bands, 2.23 eV, is well under HSE06's, 4.07, but HSE06 can overstate the gaps of such compounds, so either may be the nearer."], "on_the_method": {"known_error": "We have no test on magnets or on bands as narrow as its electrons' and holes', whose masses depend strongly on the functional and the U, and whose real carriers often hop as small polarons."}}, "run_times": {"this_property": ["r²SCAN+U single point with band energies, 4 runs (32 atoms, 96 k-points, spin-polarised): from 48 s (bands at 61 k-points) to 2.6 min (bands at 320 k-points) on 16 vCPUs (AMD EPYC), summing to 6.6 min.", "BoltzTraP2, band interpolation and Boltzmann transport (32 atoms, 8 bands, 331 irreducible k-points): 3 s on 4 vCPUs (AMD EPYC).", "Together these used 1.8 vCPU-hours."]}}